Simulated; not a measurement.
{"material": "amorphous Al₀.₈Ta₀.₂O₁.₀₃N₀.₄₄ on 4H-SiC", "family": "amorphous insulators on GaN and silicon carbide", "design": {"channel": "4H-SiC", "host": "Al", "guest": "Ta", "share": 0.2, "nitrogen": 0.3}, "what": "one cell of amorphous Al₀.₈Ta₀.₂O₁.₀₃N₀.₄₄", "formula": "Al40Ta10N22O52", "method": "Quenched from the melt with the learned potential PET-MAD, which also gave the vibrations, and relaxed with its cell in r²SCAN (our DFT code). The gap with vibrations is from one snapshot, so its difference from the gap at rest is noisy. A gap is at Γ. It passes over one filled level for every 20 anions, and up to as many empty ones that are spread over fewer than ten atoms. The optical permittivity is from r²SCAN in VASP.", "check_against_measurements": {"summary": "Barriers for holes were compared with 18 photoemission values from three groups, mostly of simple oxides on GaN. A change of insulator within one group's values was 0.63 eV off, against 1.03 eV for predicting no change, but among the metal oxides alone it was hardly better than predicting no change. Barriers for electrons failed the same check (1.6 eV off, no better than no change), and oxynitrides, the interface's own dipole and the other properties are unchecked.", "properties": {"barrier for holes": {"bar": "missed, with an error in a change of 0.63 eV, where 0.5 was allowed and predicting no change gives 1.03", "least_change_taken_as_resolved": "0.65 eV"}}, "failed": {"barrier for electrons": "an error in a change of 1.63 eV, against a bar of 0.50 and 1.60 for predicting no change"}}, "known_limit": "Against 12 measured cases on GaN and SiC, ten of this method's conduction edges were within about 0.8 eV, as often high as low. MgO's was about 3 eV too low, and that of an oxide of Al and Ti 1.5 eV too high. So a change in the barrier for electrons between insulators was no better than predicting none.", "caveats": ["By our own rule, a cell is partly crystallised if its cations' strongest Bragg peak is over half a perfect crystal's. Glassy ones have 0.15 to 0.4 of it, and some lie between.", "The hybrid's gaps of these glasses can miss those of real films by about 2 eV either way. Silica's is 9.9 eV against a measured 8.9 (Afanas'ev and Stesmans, 2000), and MgO's barriers on GaN are 2.3 eV for holes and 0.1 for electrons, against a measured 1.2 and 2.8 (Supardan and colleagues, 2019)."], "quench_ps": 14.4, "partly_crystallised": false, "gap_ev": {"r2scan": 3.655, "hse06": 4.54, "dielectric_dependent_pbe0": 5.649, "dielectric_dependent_pbe0_with_vibrations": 5.16}, "cations": {"Al": {"anions_around": 4.3, "median_bond_angstrom": 1.832}, "Ta": {"anions_around": 5.3, "median_bond_angstrom": 1.976}}, "largest_force_left_ev_angstrom": 0.05, "structure_from_learned_potential": {"lattice_angstrom": [[11.639, 0.0, 0.0], [0.0, 11.639, 0.0], [0.0, 0.0, 11.639]], "sites_fractional": [["O", 0.4231, 0.0381, 0.2653], ["Ta", 0.172, 0.556, 0.9473], ["N", 0.8083, 0.8215, 0.4448], ["Al", 0.7974, 0.2942, 0.7946], ["Ta", 0.3232, 0.3835, 0.8106], ["Al", 0.9562, 0.6009, 0.4491], ["Al", 0.6061, 0.3825, 0.3558], ["O", 0.8348, 0.5848, 0.0521], ["O", 0.2871, 0.8658, 0.123], ["O", 0.915, 0.163, 0.2029], ["Al", 0.4589, 0.2788, 0.1837], ["Al", 0.5806, 0.0908, 0.2952], ["Ta", 0.5836, 0.5039, 0.1393], ["Al", 0.7633, 0.7163, 0.8428], ["O", 0.7838, 0.0447, 0.5515], ["O", 0.7962, 0.5786, 0.4617], ["Al", 0.2254, 0.5901, 0.393], ["O", 0.7385, 0.3492, 0.4308], ["Al", 0.9676, 0.3016, 0.1973], ["O", 0.932, 0.6495, 0.292], ["O", 0.316, 0.5417, 0.863], ["Al", 0.285, 0.4707, 0.2109], ["Al", 0.9396, 0.5694, 0.1568], ["Ta", 0.1911, 0.0568, 0.8178], ["Al", 0.5783, 0.766, 0.1795], ["Al", 0.5532, 0.3081, 0.936], ["Al", 0.8377, 0.0351, 0.1727], ["Ta", 0.0412, 0.2896, 0.908], ["O", 0.2549, 0.6951, 0.0111], ["O", 0.9643, 0.4534, 0.43], ["O", 0.8995, 0.4329, 0.224], ["O", 0.7115, 0.7959, 0.239], ["Al", 0.4783, 0.2528, 0.4699], ["N", 0.1653, 0.9069, 0.8937], ["O", 0.0861, 0.6522, 0.8554], ["O", 0.934, 0.6802, 0.5855], ["O", 0.5913, 0.0289, 0.9382], ["Al", 0.7107, 0.3083, 0.5723], ["N", 0.3316, 0.2059, 0.4701], ["N", 0.1588, 0.0508, 0.325], ["N", 0.5869, 0.7322, 0.4919], ["O", 0.6834, 0.0772, 0.1845], ["Al", 0.2889, 0.8384, 0.9674], ["Al", 0.6327, 0.0549, 0.5621], ["Al", 0.2694, 0.8709, 0.6266], ["Al", 0.8164, 0.4637, 0.3591], ["N", 0.304, 0.2366, 0.1863], ["Al", 0.668, 0.1248, 0.0307], ["O", 0.2597, 0.6251, 0.246], ["O", 0.9324, 0.9235, 0.6305], ["O", 0.0721, 0.0698, 0.7174], ["N", 0.7184, 0.7589, 0.692], ["O", 0.107, 0.6483, 0.4644], ["O", 0.9372, 0.2074, 0.8063], ["O", 0.077, 0.6096, 0.0973], ["Al", 0.4442, 0.9365, 0.7359], ["O", 0.5315, 0.5801, 0.6653], ["Al", 0.0542, 0.764, 0.561], ["Al", 0.2583, 0.2764, 0.5928], ["Al", 0.0637, 0.7999, 0.8244], ["O", 0.9791, 0.1058, 0.499], ["N", 0.8992, 0.8142, 0.8478], ["O", 0.6463, 0.424, 0.0074], ["O", 0.1408, 0.8014, 0.6763], ["O", 0.0353, 0.869, 0.4548], ["O", 0.7042, 0.3976, 0.6951], ["Al", 0.4358, 0.507, 0.5638], ["O", 0.1269, 0.324, 0.5541], ["O", 0.6936, 0.8181, 0.9387], ["O", 0.2681, 0.8568, 0.464], ["N", 0.6031, 0.9968, 0.4175], ["O", 0.378, 0.2998, 0.9474], ["O", 0.8061, 0.0421, 0.0176], ["Al", 0.835, 0.8951, 0.9745], ["O", 0.8011, 0.0273, 0.773], ["N", 0.3595, 0.6091, 0.4725], ["N", 0.5755, 0.0066, 0.6993], ["Al", 0.7836, 0.7017, 0.5491], ["Al", 0.6577, 0.0792, 0.8086], ["O", 0.3455, 0.4104, 0.6399], ["N", 0.6773, 0.4901, 0.2684], ["Al", 0.8948, 0.9545, 0.4766], ["O", 0.5044, 0.4033, 0.8211], ["O", 0.0541, 0.2646, 0.3193], ["N", 0.5357, 0.2407, 0.3193], ["O", 0.5514, 0.2282, 0.0722], ["Ta", 0.4198, 0.7589, 0.4582], ["Al", 0.0064, 0.115, 0.3386], ["Al", 0.5645, 0.7333, 0.6477], ["O", 0.5236, 0.8839, 0.1022], ["Al", 0.6103, 0.4927, 0.7606], ["Al", 0.5586, 0.8867, 0.9584], ["Al", 0.0884, 0.3694, 0.4216], ["Al", 0.822, 0.8841, 0.7226], ["N", 0.4431, 0.4383, 0.192], ["N", 0.1498, 0.4058, 0.8579], ["N", 0.3043, 0.9997, 0.7106], ["Ta", 0.2953, 0.1372, 0.3189], ["Al", 0.1848, 0.7218, 0.1517], ["O", 0.5946, 0.2073, 0.5584], ["N", 0.6779, 0.2217, 0.8776], ["Al", 0.7812, 0.4889, 0.9563], ["N", 0.4216, 0.8087, 0.6336], ["N", 0.8933, 0.8634, 0.1155], ["O", 0.5577, 0.6527, 0.0901], ["O", 0.7071, 0.5751, 0.85], ["O", 0.2721, 0.2363, 0.7394], ["Al", 0.1507, 0.8997, 0.3647], ["Ta", 0.6558, 0.8433, 0.3892], ["O", 0.8218, 0.2389, 0.6447], ["O", 0.5135, 0.406, 0.4787], ["O", 0.2258, 0.432, 0.0767], ["Al", 0.2542, 0.2783, 0.0417], ["O", 0.8704, 0.3939, 0.8853], ["O", 0.2049, 0.4453, 0.3469], ["Al", 0.4086, 0.9015, 0.2005], ["Ta", 0.9164, 0.8233, 0.2649], ["Ta", 0.9189, 0.1028, 0.6552], ["O", 0.0988, 0.8105, 0.2487], ["N", 0.9043, 0.9846, 0.3161], ["O", 0.0167, 0.3295, 0.0602], ["O", 0.4263, 0.8651, 0.8852], ["N", 0.163, 0.1801, 0.9445], ["N", 0.4758, 0.7974, 0.3011]]}, "structure_after_r2scan": {"lattice_angstrom": [[11.354, 0.078, 0.196], [0.078, 11.935, -0.173], [0.196, -0.173, 11.651]], "sites_fractional": [["O", 0.4244, 0.0401, 0.2655], ["Ta", 0.1731, 0.5543, 0.9488], ["N", 0.8064, 0.8233, 0.442], ["Al", 0.8, 0.2942, 0.7894], ["Ta", 0.3293, 0.383, 0.8072], ["Al", 0.9543, 0.6099, 0.447], ["Al", 0.6132, 0.3749, 0.355], ["O", 0.8344, 0.5758, 0.0581], ["O", 0.2905, 0.8628, 0.1283], ["O", 0.9183, 0.1618, 0.2086], ["Al", 0.4615, 0.2785, 0.1847], ["Al", 0.5803, 0.0907, 0.2949], ["Ta", 0.5863, 0.5, 0.143], ["Al", 0.7605, 0.7178, 0.8401], ["O", 0.7821, 0.0419, 0.5525], ["O", 0.7892, 0.5845, 0.4568], ["Al", 0.2251, 0.5934, 0.3952], ["O", 0.7467, 0.3473, 0.4313], ["Al", 0.9715, 0.2977, 0.2011], ["O", 0.931, 0.6548, 0.2892], ["O", 0.3208, 0.5393, 0.8647], ["Al", 0.2844, 0.4717, 0.2102], ["Al", 0.9397, 0.5646, 0.1613], ["Ta", 0.1779, 0.0386, 0.8319], ["Al", 0.5832, 0.7651, 0.1769], ["Al", 0.5553, 0.3092, 0.934], ["Al", 0.8446, 0.0345, 0.1693], ["Ta", 0.0418, 0.2886, 0.9046], ["O", 0.258, 0.6936, 0.0128], ["O", 0.9661, 0.4642, 0.4327], ["O", 0.9106, 0.4323, 0.2294], ["O", 0.717, 0.7952, 0.2372], ["Al", 0.4762, 0.2563, 0.469], ["N", 0.1601, 0.8942, 0.9041], ["O", 0.0876, 0.6474, 0.8583], ["O", 0.9222, 0.6873, 0.5829], ["O", 0.593, 0.0315, 0.9412], ["Al", 0.7127, 0.3057, 0.5712], ["N", 0.3255, 0.2129, 0.4662], ["N", 0.1611, 0.0475, 0.3212], ["N", 0.5888, 0.7389, 0.495], ["O", 0.6853, 0.0754, 0.1814], ["Al", 0.2891, 0.8341, 0.9743], ["Al", 0.6277, 0.0598, 0.5618], ["Al", 0.2628, 0.8714, 0.6293], ["Al", 0.8189, 0.465, 0.3635], ["N", 0.3052, 0.2323, 0.1812], ["Al", 0.6745, 0.1272, 0.0288], ["O", 0.2612, 0.623, 0.2467], ["O", 0.9283, 0.9132, 0.6226], ["O", 0.0558, 0.0416, 0.7354], ["N", 0.7092, 0.7616, 0.6957], ["O", 0.1041, 0.66, 0.463], ["O", 0.9441, 0.2103, 0.7949], ["O", 0.0788, 0.6073, 0.0998], ["Al", 0.4395, 0.9385, 0.7381], ["O", 0.5334, 0.5806, 0.6633], ["Al", 0.0372, 0.7802, 0.5643], ["Al", 0.2537, 0.2889, 0.5914], ["Al", 0.0639, 0.7904, 0.8262], ["O", 0.984, 0.0993, 0.5016], ["N", 0.8981, 0.8112, 0.8425], ["O", 0.6478, 0.4244, 0.0031], ["O", 0.134, 0.8, 0.6772], ["O", 0.0363, 0.8734, 0.4514], ["O", 0.7118, 0.3987, 0.6921], ["Al", 0.4367, 0.5101, 0.5609], ["O", 0.1187, 0.3338, 0.557], ["O", 0.6934, 0.8199, 0.942], ["O", 0.2693, 0.8602, 0.4658], ["N", 0.6012, 0.0003, 0.4168], ["O", 0.3835, 0.2985, 0.9424], ["O", 0.8162, 0.044, 0.0133], ["Al", 0.8375, 0.8966, 0.9714], ["O", 0.799, 0.0222, 0.7724], ["N", 0.3632, 0.6116, 0.4712], ["N", 0.5682, 0.0141, 0.6986], ["Al", 0.7696, 0.707, 0.5436], ["Al", 0.6533, 0.081, 0.8077], ["O", 0.3433, 0.4195, 0.6376], ["N", 0.6814, 0.4795, 0.2685], ["Al", 0.8928, 0.9529, 0.4721], ["O", 0.5112, 0.4041, 0.818], ["O", 0.0573, 0.2632, 0.3247], ["N", 0.5384, 0.2398, 0.3181], ["O", 0.5591, 0.2326, 0.071], ["Ta", 0.4194, 0.759, 0.4601], ["Al", 0.0064, 0.1136, 0.3387], ["Al", 0.5566, 0.7315, 0.6516], ["O", 0.5283, 0.8815, 0.1056], ["Al", 0.6144, 0.4962, 0.7573], ["Al", 0.5586, 0.894, 0.9612], ["Al", 0.0882, 0.3744, 0.423], ["Al", 0.8184, 0.8802, 0.722], ["N", 0.4436, 0.4339, 0.192], ["N", 0.153, 0.4044, 0.8641], ["N", 0.2945, 0.9979, 0.7172], ["Ta", 0.2925, 0.1416, 0.3156], ["Al", 0.187, 0.7159, 0.1542], ["O", 0.5928, 0.2097, 0.5555], ["N", 0.6813, 0.2199, 0.8735], ["Al", 0.783, 0.4907, 0.9528], ["N", 0.4149, 0.8093, 0.6383], ["N", 0.8977, 0.8687, 0.1097], ["O", 0.5592, 0.6459, 0.1004], ["O", 0.7111, 0.5774, 0.8489], ["O", 0.2771, 0.2479, 0.7319], ["Al", 0.1537, 0.9001, 0.3608], ["Ta", 0.6538, 0.8486, 0.3883], ["O", 0.8176, 0.2295, 0.6433], ["O", 0.5154, 0.4048, 0.4774], ["O", 0.225, 0.428, 0.0792], ["Al", 0.2564, 0.2773, 0.0389], ["O", 0.8731, 0.3923, 0.8804], ["O", 0.2057, 0.4499, 0.3491], ["Al", 0.4099, 0.9027, 0.2061], ["Ta", 0.9138, 0.8246, 0.2568], ["Ta", 0.9165, 0.0955, 0.6558], ["O", 0.0997, 0.8099, 0.2466], ["N", 0.9039, 0.9834, 0.3133], ["O", 0.0093, 0.3201, 0.0585], ["O", 0.4258, 0.8707, 0.8888], ["N", 0.1633, 0.1775, 0.9409], ["N", 0.478, 0.8012, 0.3037]]}, "run_times": ["r²SCAN and HSE06 on the channel's crystal in our DFT code (8 atoms): 8 s on 16 vCPUs (Intel Xeon).", "melt, quench and vibrations of the glass with PET-MAD, 6 runs (124 atoms): 1,447 to 2,969 s each on 4 vCPUs (AMD EPYC, Intel Xeon).", "r²SCAN relaxation of the glass in our DFT code, 6 runs (124 atoms): 141 to 266 s each on 16 vCPUs (AMD EPYC, Intel Xeon).", "levels of the glass in our DFT code, once with HSE06 and twice with dielectric-dependent PBE0, 6 runs (124 atoms): 169 to 271 s each on 16 vCPUs (AMD EPYC).", "melt and quench of the insulator on the channel with PET-MAD, 10 runs (290 atoms): 763 to 2,553 s each on 16 vCPUs (AMD EPYC, Intel Xeon).", "r²SCAN relaxation of the stack in our DFT code, 10 runs (386 atoms): 167 to 504 s each on 16 vCPUs (AMD EPYC, Intel Xeon)."]}